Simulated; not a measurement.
{"material": "LaSc₀.₇₅Y₀.₂₅O₃/LaSc₀.₅In₀.₅O₃ on LaSc₀.₅In₀.₅O₃(001)", "family": "junctions of perovskite oxides", "design": {"substrate": "LaSc0.5In0.5O3", "face": "001", "first": "LaSc0.75Y0.25O3", "second": "LaSc0.5In0.5O3"}, "junction": "LaSc₀.₇₅Y₀.₂₅O₃/LaSc₀.₅In₀.₅O₃ on LaSc₀.₅In₀.₅O₃(001)", "structure": "perovskite", "substrate": "LaSc₀.₅In₀.₅O₃", "face": "(001)", "method": {"program": "dft", "version": "0.2.0 for most permittivities and relaxations of superlattices", "settings": "PAW at 520 eV. Each layer is relaxed in r²SCAN as a strained bulk crystal. Its band edges are those of a dielectric-dependent hybrid, which is PBE0 with its share of exact exchange set once to the inverse of the layer's electronic permittivity in r²SCAN. r²SCAN adds the shifts from a finer k-mesh and from spin–orbit coupling. The potentials at the atoms of an r²SCAN superlattice line up the two layers, whose middles are held while the interfaces relax, and the barriers are the mean of its two interfaces'."}, "check_against_measurements": {"summary": "The barrier for holes was compared with five measured junctions (Schafranek et al., 2011; Treske et al., 2015; Baniecki et al., 2017; Kim et al., 2019; Hoffmann et al., 2026), which are too few for a verdict. Two of the five are photoemission values that their authors think 0.3 and 0.4 eV too small, and two more junctions were left out since laboratories disagree. Its mean error was 0.58 eV in a value, more than the measured values' mean size of 0.34 eV, and 0.43 eV in a change between two junctions, which beats predicting no change (0.73 eV) only through one of the five. Two barriers calculated as 1.1 eV were measured as 0.16 and 0.30 eV, and one calculated as −0.54 eV as 0.15 eV. HSE06, which hadn't been chosen beforehand, did better on the same five, with 0.37 eV in a value and 0.16 eV in a change. The barrier for electrons did worse than predicting no change, with a mean error of 1.2 eV on six junctions, whose values were derived from valence offsets and gaps, or from tunnelling fits that their authors call underestimates (Kim et al., 2017 and 2019; Cho et al., 2021). Alloys and the gaps are unchecked.", "properties": {"barrier for holes": {"bar": "missed, with too few cases, an error in a change of 0.43 eV, against a bar of 0.35 and 0.73 for predicting no change, and an error in a value of 0.58 eV, against a bar of 0.17", "least_change_taken_as_resolved": "0.75 eV"}}, "failed": {"barrier for electrons": "an error in a change of 0.83 eV, against a bar of 0.13 and 0.27 for predicting no change"}}, "warnings": "An alloy is one small ordered cell, the interfaces are undoped, and the atoms don't vibrate. Whether a layer could be grown, or would relax its strain, separate or take another structure, is untested. Each bulk layer keeps a centre of inversion, so a ferroelectric is calculated unpolarised. The superlattice's free planes can polarise. In five junctions with a titanate, barring their moves in the plane changed the r²SCAN line-up by up to 0.05 eV. Relaxed in the DFT code's r²SCAN, eleven alloys' lattice constants lay from 0.1% below to 0.8% above the interpolated ones, so an alloy's strains can be out by that much. Two B cations in equal amounts are in rock-salt order, whose gap may be far from a random alloy's. The layers share an AO plane at one interface and a BO₂ plane at the other, and the barriers are the mean of the two. Those planes leave no charge even where the cations' valences differ, so any electron gas is left out.", "definitions": "The barrier for electrons is the second layer's conduction edge less the first's, and that for holes is the first's valence edge less the second's. Of the four methods, the last is the result, and the only one that the check against measurements speaks of. The substrate only sets the lattice in the plane. Strain is positive under tension, against a lattice that in an alloy is interpolated linearly between calculated ones.", "barriers_from_the_first_layer_into_the_second_eV": {"r²SCAN": {"electrons": 0.369, "holes": -0.112}, "HSE06": {"electrons": 0.186, "holes": -0.115}, "dielectric-dependent hybrid": {"electrons": 0.194, "holes": -0.108}, "that hybrid with spin–orbit coupling": {"electrons": 0.191, "holes": -0.105}}, "calculated_alignment": "staggered (type II)", "layers": [{"material": "LaSc₀.₇₅Y₀.₂₅O₃", "is_an_ordered_model_of_an_alloy": true, "strains_along_the_cell_vectors_in_the_plane_percent": [-0.24, -0.24], "principal_strains_in_the_plane_percent": [-0.24, -0.24], "strain_along_the_growth_percent": 0.37, "mean_bonds_A": {"Sc–O": 2.118, "Y–O": 2.223}, "mean_B_O_B_angles_degrees": {"in the plane": 146.6, "across the plane": 144.8}, "electronic_permittivity_r2scan": 4.54, "share_of_exact_exchange": 0.22, "orbitals_of_the_edges_r2scan": {"valence": {"O 2p": 0.961, "La 5p": 0.009, "La 5d": 0.017, "La 4f": 0.006}, "conduction": {"O 2p": 0.022, "Sc 3d": 0.557, "Y 4d": 0.061, "La 5d": 0.095, "La 4f": 0.264}}, "gap_eV": {"r²SCAN": 4.494, "HSE06": 5.834, "dielectric-dependent hybrid": 6.275, "that hybrid with spin–orbit coupling": 6.275}, "structure_before_relaxing_A": {"symbols": ["O", "O", "O", "O", "O", "O", "O", "O", "O", "O", "O", "O", "Sc", "Sc", "Sc", "Y", "La", "La", "La", "La"], "cell": [[5.786, 0.0, 0.0], [0.0, 5.786, 0.0], [0.0, 0.0, 8.213902]], "positions": [[1.30185, 1.59115, -0.205359], [4.19485, 1.30185, 0.205359], [1.59115, 4.48415, -0.205359], [4.48415, 4.19485, 0.205359], [0.289285, 0.0, 2.053475], [2.603715, 2.893, 2.053475], [1.30185, 1.59115, 4.312309], [4.19485, 1.30185, 3.901592], [1.59115, 4.48415, 4.312309], [4.48415, 4.19485, 3.901592], [-0.289285, 0.0, 6.160426], [3.182285, 2.893, 6.160426], [0.0, 0.0, 0.0], [2.893, 2.893, 0.0], [0.0, 0.0, 4.106951], [2.893, 2.893, 4.106951], [2.893, 0.0, 2.053475], [0.0, 2.893, 2.053475], [2.893, 0.0, 6.160426], [0.0, 2.893, 6.160426]]}, "structure_after_relaxing_A": {"symbols": ["O", "O", "O", "O", "O", "O", "O", "O", "O", "O", "O", "O", "Sc", "Sc", "Sc", "Y", "La", "La", "La", "La"], "cell": [[5.786, 0.0, 0.0], [0.0, 5.786, 0.0], [-0.033367, -0.025524, 8.232673]], "positions": [[1.175022, 1.664691, 7.795563], [4.100379, 1.194045, 0.446496], [1.652254, 4.566431, 7.786176], [4.577611, 4.095785, 0.437109], [0.605028, 0.203552, 2.043661], [2.266344, 3.105146, 1.980121], [1.059282, 1.708362, 4.606512], [4.07408, 1.083468, 3.604974], [1.678553, 4.677008, 4.627699], [4.693351, 4.052114, 3.62616], [5.147605, -0.229076, 6.189011], [3.486289, 2.65533, 6.252552], [-0.0, -0.0, -0.0], [2.893, 2.893, -0.0], [-0.016683, -0.012762, 4.116336], [2.876317, 2.880238, 4.116336], [2.954807, -0.239442, 1.998543], [-0.068385, 2.630181, 2.014189], [2.797826, 0.213918, 6.23413], [0.035018, 3.130295, 6.218484]]}}, {"material": "LaSc₀.₅In₀.₅O₃", "is_an_ordered_model_of_an_alloy": true, "strains_along_the_cell_vectors_in_the_plane_percent": [0.0, 0.0], "principal_strains_in_the_plane_percent": [0.0, 0.0], "strain_along_the_growth_percent": -0.08, "mean_bonds_A": {"In–O": 2.168, "Sc–O": 2.104}, "mean_B_O_B_angles_degrees": {"in the plane": 147.2, "across the plane": 144.9}, "electronic_permittivity_r2scan": 4.52, "share_of_exact_exchange": 0.221, "orbitals_of_the_edges_r2scan": {"valence": {"O 2p": 0.948, "In 4d": 0.014, "La 5p": 0.025, "La 5d": 0.007}, "conduction": {"O 2s": 0.029, "O 2p": 0.041, "In 5p": 0.042, "Sc 3d": 0.339, "La 5d": 0.276, "La 4f": 0.268}}, "gap_eV": {"r²SCAN": 4.751, "HSE06": 5.905, "dielectric-dependent hybrid": 6.361, "that hybrid with spin–orbit coupling": 6.361}, "structure_before_relaxing_A": {"symbols": ["O", "O", "O", "O", "O", "O", "O", "O", "O", "O", "O", "O", "In", "Sc", "Sc", "In", "La", "La", "La", "La"], "cell": [[5.786, 0.0, 0.0], [0.0, 5.786, 0.0], [0.0, 0.0, 8.182]], "positions": [[1.30185, 1.59115, -0.204566], [4.19485, 1.30185, 0.204566], [1.59115, 4.48415, -0.204566], [4.48415, 4.19485, 0.204566], [0.289277, 0.0, 2.0455], [2.603723, 2.893, 2.0455], [1.30185, 1.59115, 4.295566], [4.19485, 1.30185, 3.886434], [1.59115, 4.48415, 4.295566], [4.48415, 4.19485, 3.886434], [-0.289277, 0.0, 6.1365], [3.182277, 2.893, 6.1365], [0.0, 0.0, 0.0], [2.893, 2.893, 0.0], [0.0, 0.0, 4.091], [2.893, 2.893, 4.091], [2.893, 0.0, 2.0455], [0.0, 2.893, 2.0455], [2.893, 0.0, 6.1365], [0.0, 2.893, 6.1365]]}, "structure_after_relaxing_A": {"symbols": ["O", "O", "O", "O", "O", "O", "O", "O", "O", "O", "O", "O", "In", "Sc", "Sc", "In", "La", "La", "La", "La"], "cell": [[5.786, 0.0, 0.0], [0.0, 5.786, 0.0], [-0.00508, 0.0, 8.175417]], "positions": [[1.192541, 1.745081, 7.727434], [4.040841, 1.192529, 0.468672], [1.740079, 4.593471, 7.706745], [4.58838, 4.040919, 0.447983], [0.609466, 0.213451, 2.078834], [2.280994, 3.106451, 2.008875], [1.145301, 1.700471, 4.55638], [4.08808, 1.147919, 3.639725], [1.69284, 4.638081, 4.535691], [4.635619, 4.085529, 3.619037], [5.171454, -0.213451, 6.096583], [3.499926, 2.679549, 6.166542], [-0.0, -0.0, 0.0], [2.893, 2.893, 0.0], [-0.00254, -0.0, 4.087708], [2.89046, 2.893, 4.087708], [2.955692, -0.253078, 2.049441], [-0.065232, 2.639922, 2.038267], [2.825228, 0.253078, 6.125976], [0.060152, 3.146078, 6.137149]]}}], "superlattice": {"thicknesses_A": {"LaSc₀.₅In₀.₅O₃": 22.5, "LaSc₀.₇₅Y₀.₂₅O₃": 26.8}, "atoms_held": [1, 3, 6, 8, 11, 14, 17, 20, 23, 26, 29, 31, 34, 36, 39, 42, 45, 48, 51, 53, 56, 59, 63, 66, 70, 73, 76, 79, 82, 85, 89, 92, 95, 98, 102, 105, 108, 111, 115, 118], "structure_before_relaxing_A": {"symbols": ["O", "O", "O", "O", "O", "O", "O", "O", "O", "O", "O", "O", "O", "O", "O", "O", "O", "O", "O", "O", "O", "O", "O", "O", "O", "O", "O", "O", "O", "O", "O", "O", "O", "In", "In", "In", "Sc", "Sc", "Sc", "Sc", "Sc", "In", "In", "In", "La", "La", "La", "La", "La", "La", "La", "La", "La", "La", "La", "O", "O", "O", "O", "O", "O", "O", "O", "O", "O", "O", "O", "O", "O", "O", "O", "O", "O", "O", "O", "O", "O", "O", "O", "O", "O", "O", "O", "O", "O", "O", "O", "O", "O", "O", "O", "O", "O", "O", "Sc", "Sc", "Sc", "Sc", "Sc", "Sc", "Sc", "Sc", "Sc", "Sc", "Y", "Y", "Y", "La", "La", "La", "La", "La", "La", "La", "La", "La", "La", "La", "La", "La"], "cell": [[5.786, 0.0, 0.0], [0.0, 5.786, 0.0], [-0.122413, -0.082953, 49.238584]], "positions": [[1.075208, 1.662128, 48.790601], [1.192541, 1.745081, 7.727434], [1.187461, 1.745081, 15.902851], [4.035761, 1.192529, 8.644089], [4.030681, 1.192529, 16.819506], [1.622746, 4.510518, 48.769912], [1.740079, 4.593471, 7.706745], [1.734999, 4.593471, 15.882162], [4.5833, 4.040919, 8.6234], [4.57822, 4.040919, 16.798817], [0.609466, 0.213451, 2.078834], [0.604386, 0.213451, 10.254251], [0.599306, 0.213451, 18.429668], [2.280994, 3.106451, 2.008875], [2.275914, 3.106451, 10.184292], [2.270834, 3.106451, 18.359709], [1.145301, 1.700471, 4.55638], [1.140221, 1.700471, 12.731797], [1.135141, 1.700471, 20.907214], [4.08808, 1.147919, 3.639725], [4.083, 1.147919, 11.815142], [4.07792, 1.147919, 19.990559], [1.69284, 4.638081, 4.535691], [1.68776, 4.638081, 12.711108], [1.68268, 4.638081, 20.886525], [4.635619, 4.085529, 3.619037], [4.630539, 4.085529, 11.794454], [4.625459, 4.085529, 19.969871], [5.171454, 5.572549, 6.096583], [5.166374, 5.572549, 14.272], [3.499926, 2.679549, 6.166542], [3.494846, 2.679549, 14.341959], [3.489766, 2.679549, 22.517376], [-0.0, -0.0, 0.0], [-0.00508, -0.0, 8.175417], [-0.01016, -0.0, 16.350834], [2.88792, 2.893, 8.175417], [2.88284, 2.893, 16.350834], [-0.00254, -0.0, 4.087708], [-0.00762, -0.0, 12.263125], [-0.0127, -0.0, 20.438542], [2.89046, 2.893, 4.087708], [2.88538, 2.893, 12.263125], [2.8803, 2.893, 20.438542], [2.955692, 5.532922, 2.049441], [2.950612, 5.532922, 10.224858], [2.945532, 5.532922, 18.400275], [5.720768, 2.639922, 2.038267], [5.715688, 2.639922, 10.213684], [5.710608, 2.639922, 18.389101], [2.825228, 0.253078, 6.125976], [2.820148, 0.253078, 14.301393], [0.060152, 3.146078, 6.137149], [0.055072, 3.146078, 14.312566], [0.049992, 3.146078, 22.487983], [1.186077, 1.683834, 24.103455], [1.15271, 1.65831, 32.336128], [1.119343, 1.632786, 40.568801], [4.078067, 1.187664, 24.987061], [4.0447, 1.16214, 33.219734], [4.011333, 1.136616, 41.452407], [4.100379, 1.194045, 0.446496], [1.663309, 4.585574, 24.094068], [1.629942, 4.56005, 32.326741], [1.596575, 4.534526, 40.559414], [4.555299, 4.089404, 24.977674], [4.521932, 4.06388, 33.210347], [4.488565, 4.038356, 41.44302], [4.577611, 4.095785, 0.437109], [0.582716, 0.197171, 26.584226], [0.549349, 0.171647, 34.816899], [0.515982, 0.146123, 43.049572], [2.244032, 3.098765, 26.520686], [2.210665, 3.073241, 34.753359], [2.177298, 3.047717, 42.986032], [1.03697, 1.701981, 29.147077], [1.003603, 1.676457, 37.37975], [0.970236, 1.650933, 45.612423], [4.051768, 1.077087, 28.145539], [4.018401, 1.051563, 36.378212], [3.985034, 1.026039, 44.610885], [1.656241, 4.670627, 29.168264], [1.622874, 4.645103, 37.400937], [1.589507, 4.619579, 45.63361], [4.671039, 4.045733, 28.166725], [4.637672, 4.020209, 36.399398], [4.604305, 3.994685, 44.632071], [5.15866, 5.576067, 22.496903], [5.125293, 5.550543, 30.729576], [5.091926, 5.525019, 38.962249], [5.058559, 5.499495, 47.194922], [3.463977, 2.648949, 30.793117], [3.43061, 2.623425, 39.02579], [3.397243, 2.597901, 47.258463], [-0.022312, -0.006381, 24.540565], [-0.055679, -0.031905, 32.773238], [-0.089046, -0.057429, 41.005911], [2.870688, 2.886619, 24.540565], [2.837321, 2.861095, 32.773238], [2.803954, 2.835571, 41.005911], [2.893, 2.893, 0.0], [-0.038995, -0.019143, 28.656901], [-0.072362, -0.044667, 36.889574], [-0.105729, -0.070191, 45.122247], [2.854005, 2.873857, 28.656901], [2.820638, 2.848333, 36.889574], [2.787271, 2.822809, 45.122247], [2.932495, 5.540177, 26.539108], [2.899128, 5.514653, 34.771781], [2.865761, 5.489129, 43.004454], [5.695303, 2.6238, 26.554754], [5.661936, 2.598276, 34.787427], [5.628569, 2.572752, 43.0201], [2.808881, 0.233061, 22.542022], [2.775514, 0.207537, 30.774695], [2.742147, 0.182013, 39.007368], [2.70878, 0.156489, 47.240041], [0.012706, 3.123914, 30.759049], [-0.020661, 3.09839, 38.991722], [-0.054028, 3.072866, 47.224395]]}, "structure_after_relaxing_A": {"symbols": ["O", "O", "O", "O", "O", "O", "O", "O", "O", "O", "O", "O", "O", "O", "O", "O", "O", "O", "O", "O", "O", "O", "O", "O", "O", "O", "O", "O", "O", "O", "O", "O", "O", "In", "In", "In", "Sc", "Sc", "Sc", "Sc", "Sc", "In", "In", "In", "La", "La", "La", "La", "La", "La", "La", "La", "La", "La", "La", "O", "O", "O", "O", "O", "O", "O", "O", "O", "O", "O", "O", "O", "O", "O", "O", "O", "O", "O", "O", "O", "O", "O", "O", "O", "O", "O", "O", "O", "O", "O", "O", "O", "O", "O", "O", "O", "O", "O", "Sc", "Sc", "Sc", "Sc", "Sc", "Sc", "Sc", "Sc", "Sc", "Sc", "Y", "Y", "Y", "La", "La", "La", "La", "La", "La", "La", "La", "La", "La", "La", "La", "La"], "cell": [[5.786, 0.0, 0.0], [0.0, 5.786, 0.0], [-0.122413, -0.082953, 49.238584]], "positions": [[1.081734, 1.655146, 48.798989], [1.192541, 1.745081, 7.727434], [1.187458, 1.744582, 15.905827], [4.035761, 1.192529, 8.644089], [4.030442, 1.193242, 16.828836], [1.611462, 4.502136, 48.786799], [1.740079, 4.593471, 7.706745], [1.734639, 4.593984, 15.884119], [4.5833, 4.040919, 8.6234], [4.578158, 4.04103, 16.806903], [0.605438, 0.212744, 2.084296], [0.604386, 0.213451, 10.254251], [0.596036, 0.213919, 18.441826], [2.281736, 3.102694, 2.02274], [2.275914, 3.106451, 10.184292], [2.269864, 3.108829, 18.36525], [1.143564, 1.701101, 4.56013], [1.140221, 1.700471, 12.731797], [1.126685, 1.70614, 20.910556], [4.085967, 1.144499, 3.655229], [4.083, 1.147919, 11.815142], [4.06974, 1.139139, 20.013842], [1.695609, 4.640549, 4.537077], [1.68776, 4.638081, 12.711108], [1.683801, 4.641006, 20.899477], [4.63836, 4.081686, 3.632656], [4.630539, 4.085529, 11.794454], [4.627601, 4.081384, 19.990214], [5.172093, 5.572097, 6.10084], [5.166374, 5.572549, 14.272], [3.49951, 2.680306, 6.171448], [3.494846, 2.679549, 14.341959], [3.477051, 2.693559, 22.516763], [-0.012153, 0.004687, 0.000801], [-0.00508, 0.0, 8.175417], [-0.010331, -5.9e-05, 16.357252], [2.88792, 2.893, 8.175417], [2.882791, 2.893918, 16.354172], [-0.002878, -0.00067, 4.093306], [-0.00762, 0.0, 12.263125], [-0.012834, -0.001951, 20.461815], [2.890726, 2.891167, 4.096847], [2.88538, 2.893, 12.263125], [2.874397, 2.892136, 20.443287], [2.949551, 5.530234, 2.069418], [2.950612, 5.532922, 10.224858], [2.943436, 5.534329, 18.410862], [5.721712, 2.63908, 2.05069], [5.715688, 2.639922, 10.213684], [5.708982, 2.638258, 18.40131], [2.826955, 0.253032, 6.129919], [2.820148, 0.253078, 14.301393], [0.058898, 3.14644, 6.140238], [0.055072, 3.146078, 14.312566], [0.045111, 3.13624, 22.502033], [1.186246, 1.695558, 24.085199], [1.15271, 1.65831, 32.336128], [1.119775, 1.633196, 40.565942], [4.084482, 1.193901, 24.947602], [4.0447, 1.16214, 33.219734], [4.012592, 1.136287, 41.444525], [4.041697, 1.192392, 0.49919], [1.681416, 4.59981, 24.069608], [1.629942, 4.56005, 32.326741], [1.596822, 4.533844, 40.557878], [4.568399, 4.086864, 24.9498], [4.521932, 4.06388, 33.210347], [4.488678, 4.038887, 41.436156], [4.582951, 4.048455, 0.466013], [0.59394, 0.200476, 26.569058], [0.549349, 0.171647, 34.816899], [0.521141, 0.146816, 43.040916], [2.249081, 3.104469, 26.498782], [2.210665, 3.073241, 34.753359], [2.177856, 3.046149, 42.984027], [1.045929, 1.698558, 29.144941], [1.003603, 1.676457, 37.37975], [0.982024, 1.641893, 45.618709], [4.063935, 1.088977, 28.116534], [4.018401, 1.051563, 36.378212], [3.996883, 1.038626, 44.586304], [1.650681, 4.664944, 29.16814], [1.622874, 4.645103, 37.400937], [1.585357, 4.613996, 45.625441], [4.667309, 4.056516, 28.142084], [4.637672, 4.020209, 36.399398], [4.598586, 4.001888, 44.609468], [5.187403, 5.584556, 22.494192], [5.123149, 5.551634, 30.722899], [5.091926, 5.525019, 38.962249], [5.028519, 5.484484, 47.1468], [3.465363, 2.650157, 30.785297], [3.43061, 2.623425, 39.02579], [3.41015, 2.582651, 47.263984], [-0.004027, -0.005869, 24.52558], [-0.055679, -0.031905, 32.773238], [-0.088074, -0.056775, 41.00042], [2.86876, 2.895047, 24.512674], [2.837321, 2.861095, 32.773238], [2.803867, 2.835038, 41.003932], [2.900414, 2.887907, 0.018989], [-0.035537, -0.01639, 28.644595], [-0.072362, -0.044667, 36.889574], [-0.104221, -0.068237, 45.1002], [2.856719, 2.877293, 28.642589], [2.820638, 2.848333, 36.889574], [2.793799, 2.823319, 45.121237], [2.945345, 5.545102, 26.509356], [2.899128, 5.514653, 34.771781], [2.87, 5.487627, 42.997072], [5.696382, 2.627176, 26.533658], [5.661936, 2.598276, 34.787427], [5.629081, 2.574961, 43.009577], [2.82698, 0.244209, 22.48998], [2.77277, 0.208612, 30.770607], [2.742147, 0.182013, 39.007368], [2.693043, 0.16539, 47.230638], [0.016627, 3.124886, 30.753399], [-0.020661, 3.09839, 38.991722], [-0.049294, 3.0823, 47.215554]]}}, "run_times": ["r²SCAN relaxation of a strained layer in the DFT code, 4 runs (20 atoms): 54 to 101 s each on 16 vCPUs (AMD EPYC, Intel Xeon).", "r²SCAN bands and permittivity of a strained layer in the DFT code, 2 runs (20 atoms): 82 to 180 s each on 16 vCPUs (AMD EPYC, Intel Xeon).", "r²SCAN, HSE06, dielectric-dependent hybrid and spin–orbit levels of a strained layer in the DFT code, 2 runs (20 atoms): 217 to 277 s each on 16 vCPUs (AMD EPYC, Intel Xeon).", "r²SCAN relaxation of the superlattice (120 atoms): 208 s on 16 vCPUs (AMD EPYC)."]}